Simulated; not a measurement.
{"formula": "Tl2SeI2Br4", "space_group": "I4/m", "property": "band gap", "method": {"name": "HSE06, without phonons or spin–orbit coupling, but for the values that name the coupling", "program": "dft", "known_error": "In our tests on 150 semiconductors to which it gave 1 to 4 eV, HSE06 missed the measured gap by 0.3 eV on average, and was up to about 1 eV too narrow in ionic ones."}, "notes": ["HSE06's band edges were sought on its k-mesh, at points where the ground state's bands lie at or near their edges, and where its own levels pointed to a narrower gap. So a place that symmetry doesn't fix is usually taken from those bands, and is only rough.", "The change that spin–orbit coupling makes to the gap is from HSE06 made self-consistent with it.", "In our tests on five halides of Tl or Pb, HSE06's gap with the coupling was 0.4 to 1.0 eV narrower than the measured one.", "Coordinates of k are in the reciprocal axes of the conventional cell."], "values": {"band_gap_eV": 2.01, "gap_type": "indirect", "valence_top_at": "near k = (0.5, 0.5, 0.2)", "conduction_bottom_at": "zone-boundary point k = (0.5, 0, 0.5)", "least_direct_gap_eV": 2.28, "least_direct_gap_at": "zone-boundary point k = (0.5, 0, 0.5)", "band_gap_with_spin_orbit_eV": 1.9, "least_direct_gap_with_spin_orbit_eV": 2.08}, "structure": {"cell": {"a": 7.244, "c": 11.211}, "sites": [["Tl", "4d", 0, 0.5, 0.25], ["Se", "2a", 0, 0, 0], ["I", "4e", 0, 0, 0.2504], ["Br", "8h", 0.1969, 0.2974, 0]], "relaxed_in": "r²SCAN+rVV10", "starting_structure": "a calculated one, made by putting other elements into a structure from the Materials Project or the Crystallography Open Database and relaxing it with the learned potential PET-OMat"}, "ground_state": {"method": "r²SCAN+rVV10", "program": "dft", "energy_above_hull_meV_per_atom": 20, "band_gap_eV": 1.53, "band_gap_with_spin_orbit_eV": 1.44, "magnetic_order": "none"}, "run_times": {"this_property": ["HSE06 single point with band energies, 2 runs (9 atoms): 6 s (16 k-points, bands at 2 k-points) and 9 s (32 k-points, bands at 4 k-points) on 16 vCPUs (AMD EPYC).", "HSE06+SOC single point with band energies (9 atoms, 16 k-points, bands at 2 k-points): 2.3 min on 16 vCPUs (Intel Xeon).", "Together these used 41 vCPU-minutes."]}}